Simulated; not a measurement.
{"material": "amorphous As₁₀Se₆₀Te₃₀", "nominal_atomic_percent": {"As": 10.0, "Se": 60.0, "Te": 30.0}, "how_its_cells_were_made": "A learned potential (a NEP) cooled 6 melts of about 100 atoms (starting temperature 1200 K) at 0.7 K/ps, under 0.3 GPa, and another, PET-MAD, annealed them. VASP, in r²SCAN+rVV10 without spin, then relaxed each glass's atoms and volume at 0 K. The melts were cooled under a load, which was chosen to bring six trial glasses near their measured densities. So fast a quench leaves more disorder than a real glass has, and the composition may really crystallise or unmix.", "cell": "Number 4 of 6. One cell's values scatter about the glass's.", "atoms_in_the_cell": {"As": 10, "Se": 60, "Te": 30}, "structure": {"method": "A learned potential's quench, last relaxed in r²SCAN+rVV10 by our DFT code.", "cubic_cell_side_angstrom": 14.785, "positions_angstrom": {"As": [[0.68, 14.18, 6.53], [6.16, 13.12, 4.28], [7.27, 13.52, 14.61], [14.57, 10.35, 13.27], [11.99, 4.7, 2.28], [9.01, 12.76, 2.67], [5.37, 6.05, 2.19], [10.27, 7.7, 3.78], [13.15, 1.99, 5.65], [6.46, 3.87, 6.87]], "Se": [[4.18, 4.19, 7.22], [9.31, 3.12, 11.28], [13.58, 14.48, 10.89], [5.97, 7.27, 13.21], [4.13, 4.58, 3.67], [2.19, 13.46, 8.25], [4.12, 9.66, 5.16], [7.79, 5.79, 12.79], [9.82, 7.92, 6.13], [11.95, 6.1, 0.28], [14.35, 11.27, 4.25], [11.56, 6.73, 7.19], [0.31, 14.07, 14.35], [2.26, 9.97, 1.95], [1.61, 12.58, 11.48], [7.4, 5.61, 8.41], [9.56, 13.83, 0.57], [14.69, 1.28, 9.3], [13.05, 8.49, 12.93], [12.95, 9.86, 7.29], [14.49, 1.33, 3.8], [12.68, 7.69, 3.78], [11.06, 2.05, 12.29], [3.79, 12.12, 12.18], [0.58, 4.98, 4.92], [11.38, 0.2, 10.73], [13.14, 4.43, 5.32], [3.64, 12.67, 14.51], [1.76, 7.73, 7.34], [0.4, 10.62, 10.97], [13.54, 11.93, 7.94], [10.93, 1.6, 4.66], [4.66, 1.08, 2.0], [6.25, 1.15, 11.96], [1.31, 6.28, 1.43], [1.21, 5.46, 7.16], [10.49, 12.08, 5.78], [6.67, 6.8, 4.16], [13.03, 2.68, 8.68], [5.81, 9.92, 10.28], [7.84, 14.53, 10.99], [7.13, 1.13, 14.12], [14.68, 2.98, 14.73], [13.45, 0.96, 14.48], [6.74, 4.17, 1.42], [10.24, 9.97, 1.06], [9.11, 1.56, 7.76], [2.96, 7.9, 10.91], [12.81, 4.59, 10.26], [1.79, 13.68, 2.49], [8.05, 14.57, 3.93], [11.28, 12.51, 3.55], [5.58, 6.3, 9.73], [14.52, 6.57, 12.66], [9.93, 5.31, 3.43], [11.73, 13.49, 7.06], [10.84, 2.94, 1.07], [7.24, 12.67, 12.34], [8.89, 11.7, 8.77], [6.84, 2.01, 8.37]], "Te": [[4.47, 14.66, 7.95], [6.42, 9.27, 3.7], [10.36, 5.05, 9.73], [0.68, 3.32, 12.35], [1.54, 1.72, 5.8], [7.74, 9.45, 8.7], [4.34, 0.22, 4.47], [10.35, 10.44, 13.11], [12.54, 12.08, 13.56], [6.06, 12.66, 6.89], [4.93, 4.36, 11.3], [2.84, 8.38, 13.35], [2.92, 1.72, 12.31], [3.08, 5.78, 14.47], [4.62, 10.8, 1.16], [2.99, 2.97, 2.04], [4.29, 8.17, 7.19], [11.93, 0.94, 2.39], [2.54, 7.79, 3.19], [7.96, 9.01, 0.98], [12.96, 8.26, 1.26], [14.36, 12.56, 1.71], [11.5, 8.84, 9.28], [3.35, 2.88, 9.56], [8.65, 5.51, 0.42], [10.1, 3.81, 7.14], [10.99, 11.38, 10.32], [1.74, 12.45, 4.73], [6.93, 9.57, 12.61], [0.58, 6.9, 10.32]]}}, "density": {"method": "The volume that VASP's r²SCAN+rVV10 gave after the learned potential's quench.", "known_error": "It was about 4% under the measured density in 32 chalcogenide glasses and films.", "g_per_cm3": 4.79}, "thermal_conductivity": {"method": "Calculated by the harmonic theory of Allen and Feldman, in r²SCAN+rVV10 without spin, by our plane-wave PAW DFT code. That relaxed the cell's atoms again at its volume, to 0.003 eV/Å, and found its force constants by perturbation theory, at 300 eV and Γ. They were interpolated to 4×4×4 wavevectors. The long-ranged forces of the Born charges are left out in this cell, where the filled and empty levels at that k-point, which may be a defect's, lie within 0.5 eV, and the levels there are smeared by 0.05 eV. A mode's diffusivity sums its couplings to the others by the heat flux, and we gave that sum's delta function a Gaussian's standard deviation of 0.31 meV, which is four spacings of the lower half of the modes. The modes have Bose–Einstein statistics, and the structure is frozen at every temperature. Anharmonicity, the long free paths of sound waves, any electrons' heat and a film's interfaces are left out.", "known_error": "It usually reads low, and it failed its check on changes. For about 35 chalcogenide glasses and films at room temperature, it gave a median of about 0.75 of the measured value, and 0.6 to 1.15 for eight in ten. Most bulk selenides read about 0.7, as did Ge₂Sb₂Te₅, the best-measured film, while one laboratory's films and two Te-rich glasses mostly read high. It followed the changes among bulk Ge–Ga–Se glasses, but among like tellurides it did worse than assuming none. Other temperatures are unchecked, and many such glasses soften or crystallise below 600 K.", "at_300_k_w_per_m_k": 0.123, "along_x_y_and_z_at_300_k_w_per_m_k": [0.13, 0.11, 0.128], "by_temperature_w_per_m_k": {"100 K": 0.117, "150 K": 0.12, "200 K": 0.122, "250 K": 0.123, "300 K": 0.123, "400 K": 0.123, "500 K": 0.124, "600 K": 0.124}}, "run_times": ["r²SCAN+rVV10 relaxation, perturbation theory and Allen–Feldman sums in our DFT code (100 atoms): 3,039 s on 16 vCPUs (AMD EPYC)."]}